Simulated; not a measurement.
{"reaction": "Si(nPr)Cl3 + HF → Si(nPr)FCl2 + HCl", "what": "Exchange of Cl in trichloro(propyl)silane with HF, in the gas", "ligands": {"nPr": "propyl"}, "about": "Each species is calculated as one uncharged molecule in vacuum, in its lowest form found, whatever its form in a real solid, liquid or vapour. Molecules are chosen to fill series, and some have never been made.", "series": ["Exchange of Cl in SiCl3Z with HF, in the gas", "Exchange of Cl in Si(nPr)Cl3 with a co-reactant, in the gas"], "method": {"program": "The DFT code, in Gaussian basis sets, with all electrons and scalar relativity (X2C).", "structures": "Shapes, conformers and spins were searched with the learned potential OrbMol-v2. The lowest few of each spin were then relaxed in PBE0-D3(BJ), which also gave the harmonic vibrations. That used x2c-TZVPPall on C and H, and the energies' basis on other atoms.", "energies": "Single points on those structures, each with a search for lower electronic states, in x2c-TZVPPall (quadruple zeta from K on) with added diffuse functions, and with no counterpoise correction. Open shells are unrestricted, and so is a singlet where that lowers it. Each species has the spin that is lowest in ωB97M-V, which is the main method. ωB97M(2) is a double hybrid.", "CCSD(T)": "On restricted Hartree–Fock orbitals, in x2c-TZVPPall, plus MP2's change on going to x2c-QZVPPall with added diffuse functions. Hf to Hg instead have cc-pwCVTZ-PP and cc-pwCVQZ-PP, with core potentials. The valence is correlated, with any shells just under it, and the rest is frozen. It isn't extrapolated to a complete basis.", "thermal_terms": "An ideal gas at 1 bar, of rigid rotors with PBE0-D3(BJ)'s unscaled harmonic vibrations. The entropy of modes under about 100 cm⁻¹ is damped by Grimme's formula. Only one conformer counts, so entropies and free energies of floppy molecules are rough. All the methods share these terms, and the spin–orbit shift.", "charges_and_bond_orders": "Intrinsic charges and spin populations come from the DFT code's own form of intrinsic atomic orbitals, and bond orders are Wiberg–Mayer indices in similar orbitals.", "spin_orbit_coupling": "Only degenerate radicals' first-order lowering is counted, from their PBE0 orbitals, or for a free atom from the DFT code's built-in PBE atom."}, "check_against_measurements": "On 30 measured exchange enthalpies (nearly all the mean, per ligand, of replacing all of a centre's halides, methyls or hydrides with HF or water), ωB97M-V is off by a mean of 5 kJ/mol (11%), and passes the marks that were set beforehand. Its changes between like molecules are 19% off, and 58 of the 58 clear ones have the right sign. The other methods' mean errors are PBE0-D3(BJ) 15% on 32, r²SCAN-D4 10% on 32, ωB97M(2) 9.7%, CCSD(T) 7.6%. Cases that the two ωB97M functionals were probably fitted to don't count for those.", "check_of_the_search": "Of 139 random reactions that were searched again, with 2.5 times the effort and other random starts, 0 of 263 species and 2 of 32 saddles came out over 4 kJ/mol lower. The largest fall in a barrier was 41 kJ/mol (13%). The reaction enthalpies moved by a mean of 0.1 kJ/mol (0.04%). That leaves out 1 whose repeat hadn't ended.", "products_less_reactants": {"enthalpy_at_298_K_kJ_per_mol": {"ωB97M-V": -48.7, "PBE0-D3(BJ)": -40.4, "r²SCAN-D4": -51.0, "ωB97M(2)": -48.5, "CCSD(T)": -50.3}, "agreement": "The 5 values agree on its sign. They span 11 kJ/mol, or 22% of ωB97M-V's.", "its_parts_kJ_per_mol": {"ωB97M-V electronic energy": -43.9, "spin–orbit shift": 0.0, "PBE0-D3(BJ) zero-point energy": -3.7, "heating to 298 K": -1.0}, "PBE0-D3(BJ)_entropy_at_298_K_J_per_mol_K": 2, "ωB97M-V_Gibbs_energy_at_1_bar_kJ_per_mol": {"298 K": -49, "500 K": -50, "700 K": -50}, "D3(BJ)_dispersion's_part_of_PBE0's_value_kJ_per_mol": 5.2}, "barrier": {"path": "One step, in the reactant's spin, in which one molecule of the co-reactant binds to the centre, and passes a hydrogen to the leaving ligand's donor atom. No other mechanism was searched, and one may be faster. Any complex of the two reactants isn't calculated here. Where a Lewis acid meets a base such as NH3 or H2O, the barrier from their complex can be higher by 100 kJ/mol or more.", "search": "It's the lowest found in 32 tries with the learned potential OrbMol-v2, refined in PBE0-D3(BJ). Only the potential's own saddle, which lies close by, was followed downhill to both sides.", "check_against_measurements": "This kind of step is unchecked, as the check had no such case. A check on 9 measured activation energies (of β-hydride elimination from alkyls of B, Al and Ga, and of the decay of SiH4, Si2H6 and GeH4) missed its marks, as only 5 gave a saddle in PBE0. With ωB97M-V added for such saddles, 9 of the same cases give one, and ωB97M-V is off by a mean of 10 kJ/mol (6.3%), and most on Si2H6, whose saddle lies under its products. Its changes between like molecules are 83% off, and too few are clear for a verdict.", "from_the_separate_reactants_to_the_saddle_without_tunnelling": {"enthalpy_at_298_K_kJ_per_mol": {"ωB97M-V": 112.1, "PBE0-D3(BJ)": 110.9, "r²SCAN-D4": 100.7, "ωB97M(2)": 120.8, "CCSD(T)": 125.1}, "agreement": "The 5 values agree on its sign. They span 24 kJ/mol, or 22% of ωB97M-V's.", "its_parts_kJ_per_mol": {"ωB97M-V electronic energy": 116.5, "spin–orbit shift": 0.0, "PBE0-D3(BJ) zero-point energy": 1.2, "heating to 298 K": -5.6}, "PBE0-D3(BJ)_entropy_at_298_K_J_per_mol_K": -146, "ωB97M-V_Gibbs_energy_at_1_bar_kJ_per_mol": {"298 K": 156, "500 K": 186, "700 K": 216}, "D3(BJ)_dispersion's_part_of_PBE0's_value_kJ_per_mol": -6.0}, "saddle_in_PBE0-D3(BJ)": {"imaginary_wavenumber_cm⁻¹": 298, "breaking": [{"bond": "F–H", "length_Å": 1.048, "order": 0.46}, {"bond": "Si–Cl", "length_Å": 2.418, "order": 0.44}], "forming": [{"bond": "Cl–H", "length_Å": 1.655, "order": 0.36}, {"bond": "Si–F", "length_Å": 1.918, "order": 0.33}], "moving_hydrogen's_intrinsic_charge_e": 0.4, "centre's_intrinsic_charge_e": 1.25, "atoms_Å": "Si 0.000 0.000 0.000; C -4.202 -0.294 0.429; C -2.743 -0.162 0.834; C -1.812 -0.215 -0.371; H -4.495 0.512 -0.248; H -4.382 -1.241 -0.083; H -4.858 -0.254 1.300; H -2.594 0.781 1.368; H -2.482 -0.963 1.531; H -1.921 -1.161 -0.907; H -2.046 0.599 -1.067; Cl 0.032 2.008 0.531; Cl 1.170 -0.230 -1.645; Cl 0.060 -2.279 0.803; F 1.381 -0.188 1.317; H 1.172 -1.211 1.403"}}, "rates": {"method": "Transition-state theory for this one path, with no tunnelling or recrossing, for a free precursor molecule in 100 Pa of the co-reactant. It's capped where the step or its reverse would outrun the collisions of hard spheres 5 Å across. Where the two bind by over about 90 kJ/mol, most of the precursor can be held as their complex, and reacts more slowly than this. It's the forward rate alone, in the high-pressure limit, so a small molecule at a reactor's pressure can be far slower, and a surface far faster. The rates aren't checked against measurements, and an error of 10 kJ/mol changes one 8-fold at 300 °C. The methods share their entropies, whose error can be tenfold too, and isn't in the spread.", "200 °C": {"log10_of_the_rate_per_s": {"ωB97M-V": -10.1, "PBE0-D3(BJ)": -10.0, "r²SCAN-D4": -8.8, "ωB97M(2)": -11.1, "CCSD(T)": -11.5}, "spread_across_methods_in_powers_of_ten": 2.7, "in_ωB97M-V": {"set_by": "the saddle", "ΔH_kJ_per_mol": 111, "log10_of_the_prefactor_of_exp(−ΔH/RT)_per_s": 2.2}}, "300 °C": {"log10_of_the_rate_per_s": {"ωB97M-V": -7.9, "PBE0-D3(BJ)": -7.8, "r²SCAN-D4": -6.9, "ωB97M(2)": -8.7, "CCSD(T)": -9.1}, "spread_across_methods_in_powers_of_ten": 2.2, "in_ωB97M-V": {"set_by": "the saddle", "ΔH_kJ_per_mol": 111, "log10_of_the_prefactor_of_exp(−ΔH/RT)_per_s": 2.2}}, "400 °C": {"log10_of_the_rate_per_s": {"ωB97M-V": -6.3, "PBE0-D3(BJ)": -6.2, "r²SCAN-D4": -5.5, "ωB97M(2)": -7.0, "CCSD(T)": -7.3}, "spread_across_methods_in_powers_of_ten": 1.9, "in_ωB97M-V": {"set_by": "the saddle", "ΔH_kJ_per_mol": 111, "log10_of_the_prefactor_of_exp(−ΔH/RT)_per_s": 2.3}}}, "species": [{"species": "Si(nPr)Cl3", "name": "trichloro(propyl)silane", "formula": "C3H7Cl3Si", "spin": "singlet", "starts_relaxed": {"by the learned potential": 24, "by DFT, until clearly higher": 2}, "in_PBE0-D3(BJ)": {"bonds_to_the_centre": [{"ligand": "nPr", "count": 1, "distances_Å": {"Si–C": 1.847}, "bond_order": 0.86, "relaxed_force_constant_N_per_m": 302, "ligand's_intrinsic_charge_e": -0.23}, {"ligand": "Cl", "count": 3, "distances_Å": {"Si–Cl": 2.042}, "bond_order": 0.89, "relaxed_force_constant_N_per_m": 283, "ligand's_intrinsic_charge_e": -0.31}], "angles_degrees": {"C–Si–Cl": [111], "Cl–Si–Cl": [108]}, "centre's_charge_e": {"intrinsic": 1.16, "Bader": 2.9}, "dipole_moment_D": 2.25, "highest_filled_level_eV": -8.91, "orbital_gap_eV": 8.52, "zero_point_energy_kJ_per_mol": 262.5, "entropy_at_298_K_J_per_mol_K": 413, "strongest_harmonic_infrared_bands_[cm⁻¹,km/mol]": [[575, 118], [599, 177], [702, 54], [762, 57], [3123, 61]], "atoms_Å": "Si 0.000 0.000 0.000; C -4.211 0.076 0.107; C -2.777 0.085 0.608; C -1.768 -0.021 -0.533; H -4.396 0.916 -0.566; H -4.429 -0.843 -0.441; H -4.919 0.148 0.935; H -2.591 1.002 1.175; H -2.624 -0.742 1.307; H -1.919 -0.945 -1.101; H -1.896 0.804 -1.242; Cl 0.439 1.728 0.996; Cl 1.237 -0.137 -1.617; Cl 0.404 -1.565 1.248"}}, {"species": "HF", "name": "hydrogen fluoride", "formula": "HF", "smiles": "F", "spin": "singlet"}, {"species": "Si(nPr)FCl2", "name": "dichlorofluoro(propyl)silane", "formula": "C3H7Cl2FSi", "spin": "singlet", "starts_relaxed": {"by the learned potential": 32, "by DFT, until clearly higher": 3}, "in_PBE0-D3(BJ)": {"bonds_to_the_centre": [{"ligand": "nPr", "count": 1, "distances_Å": {"Si–C": 1.842}, "bond_order": 0.86, "relaxed_force_constant_N_per_m": 309, "ligand's_intrinsic_charge_e": -0.25}, {"ligand": "F", "count": 1, "distances_Å": {"Si–F": 1.587}, "bond_order": 0.66, "relaxed_force_constant_N_per_m": 541, "ligand's_intrinsic_charge_e": -0.55}, {"ligand": "Cl", "count": 2, "distances_Å": {"Si–Cl": 2.037}, "bond_order": 0.91, "relaxed_force_constant_N_per_m": 291, "ligand's_intrinsic_charge_e": -0.32}], "angles_degrees": {"C–Si–Cl": [112], "C–Si–F": [110], "Cl–Si–Cl": [109], "Cl–Si–F": [107]}, "centre's_charge_e": {"intrinsic": 1.43, "Bader": 3.01}, "dipole_moment_D": 2.41, "highest_filled_level_eV": -9.06, "orbital_gap_eV": 8.72, "zero_point_energy_kJ_per_mol": 265.7, "entropy_at_298_K_J_per_mol_K": 402, "strongest_harmonic_infrared_bands_[cm⁻¹,km/mol]": [[585, 139], [705, 75], [771, 95], [906, 115], [3122, 62]], "atoms_Å": "Si 0.000 0.000 0.000; C -0.112 -1.952 3.729; C 0.218 -1.697 2.269; C -0.357 -0.373 1.768; H -1.192 -1.987 3.887; H 0.290 -1.162 4.366; H 0.306 -2.901 4.069; H 1.303 -1.697 2.130; H -0.168 -2.516 1.655; H 0.031 0.464 2.359; H -1.446 -0.357 1.887; F -0.638 1.393 -0.412; Cl 2.003 0.130 -0.347; Cl -0.786 -1.412 -1.241"}}, {"species": "HCl", "name": "hydrogen chloride", "formula": "HCl", "smiles": "Cl", "spin": "singlet"}], "run_times": ["search over shapes, conformers and spins, with the learned potential OrbMol-v2, 4 runs (2 to 14 atoms): 9 to 45 s each on 4 vCPUs (AMD EPYC).", "PBE0-D3(BJ) relaxations and vibrations, in the DFT code, 2 runs (14 atoms): 63 to 76 s each on 8 vCPUs (AMD EPYC).", "single points in four functionals, with PBE0's charges and bond orders, in the DFT code, 3 runs (14 to 16 atoms): 36 to 49 s each on 8 vCPUs (AMD EPYC).", "PBE0-D3(BJ) relaxations and vibrations, in the DFT code, 2 runs (2 atoms): 4 s each on 4 vCPUs (AMD EPYC).", "single points in four functionals, with PBE0's charges and bond orders, in the DFT code, 2 runs (2 atoms): 8 to 9 s each on 4 vCPUs (AMD EPYC).", "CCSD(T) in a triple-zeta basis, and MP2 in a quadruple-zeta one, in the DFT code, 3 runs (14 to 16 atoms): 69 to 199 s each on 16 vCPUs (AMD EPYC).", "CCSD(T) in a triple-zeta basis, and MP2 in a quadruple-zeta one, in the DFT code, 2 runs (2 atoms): 3 s each on 4 vCPUs (AMD EPYC).", "search for the saddle point, with the learned potential OrbMol-v2 (16 atoms): 363 s on 4 vCPUs (AMD EPYC).", "PBE0-D3(BJ) saddle search and vibrations, in the DFT code (16 atoms): 66 s on 8 vCPUs (AMD EPYC)."]}